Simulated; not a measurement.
{"title": "Inhibitor's displacement, on α-cristobalite SiO₂(101) with 4.9 single silanols per nm²: first SiMe₃(NMe₂) binds at O–H and loses NMe₂ as HNMe₂; and in this step Sn(NMe₂)₄ displaces the grafted silyl group, which leaves with NMe₂", "sort": "inhibitor's displacement", "process": "Steps of this sort occur in area-selective deposition. These molecules and this surface are one of many combinations that were calculated for comparison, and need not be a working process.", "equation": "O–SiMe₃* + Sn(NMe₂)₄ → O–Sn(NMe₂)₃* + SiMe₃(NMe₂)", "notation": "A star marks what is bound to the surface. The atoms before a grafted atom count the surface's hydrogens that its ligands have taken, and it may be bonded to more. Me is methyl and NMe₂ is dimethylamido.", "surface": "α-cristobalite SiO₂(101) with 4.9 single silanols per nm², carrying the product of O–H* + SiMe₃(NMe₂) → O–SiMe₃* + HNMe₂. Its Si atom is bonded to one O of the face's own", "molecules": ["SiMe₃(NMe₂), (dimethylamino)trimethylsilane (DMATMS)", "Sn(NMe₂)₄, tetrakis(dimethylamido)tin (TDMASn)"], "series": [{"series": "on α-cristobalite SiO₂(101) with 4.9 single silanols per nm²: first SiMe₃(NMe₂) binds at O–H and loses NMe₂ as HNMe₂; and in this step M(NMe₂)₄ displaces the grafted silyl group, which leaves with NMe₂", "what_changes": "the central atom M", "here": "Sn"}], "method": {"slab": "The slab was cut from the bulk crystal, with two sheets of tetrahedra. Its lowest layers are held at the bulk's places, and their cut bonds are capped with H. Its top was annealed with the learned potential PET-MAD-S 1.6, and r²SCAN+rVV10 then chose among several forms. The cell has r²SCAN+rVV10's own lattice constants. For this record DFT relaxed all but the 40 held atoms of the slab's 124 (Si₃₃C₃H₂₄O₆₄), in a periodic cell of 12.86 by 12.86 Å at 99° (1.63 nm²) that is 27.5 Å high.", "dft": "Plane-wave PAW DFT in our DFT code, with a cutoff of 540 eV (around which the plane waves fade out), the Γ point alone, Gaussian smearing of 0.01 eV and a dipole correction. Each gas is one molecule in a box, at the same cutoff. Structures were converged on r²SCAN+rVV10's own forces, to 0.03 eV/Å unless a doubt says otherwise, by our optimiser, in which a learned potential only chooses the next point. Each energy is then a single point with a search for lower electronic states, magnetic ones included. The values in HSE06-D3(BJ), rev-vdW-DF2, RPBE and ωB97M-V are such single points on r²SCAN+rVV10's structures, and not those methods' own minima or saddles. RPBE has no dispersion term, so can put a state that dispersion binds, as it does a large adsorbed molecule, far too high.", "search": "Paths were searched with the potential PET-MAD (PET-MAD-S 1.6, learned from r²SCAN without spin), with D3(BJ) added. From 2 choices of reacting atoms it relaxed 326 poses with the bonds half made, tried to climb from 52 of them to saddles, and drove the bonds from 20 other starts, and found 22 paths, repeats included. A second learned potential made 171 further searches for saddles and relaxed 200 poses of the adsorbed gas. 10 of the lowest paths were then tried in DFT. The record gives one that runs downhill from the gas if there is one, and otherwise the lowest, preferring those without side reactions. Each saddle has a negative curvature in DFT, and was followed down on both sides. A lower path, or another reaction altogether, may exist. Any barrier between the gas and the path's start wasn't searched for in DFT.", "zero_point_terms": "They are harmonic, from the vibrations of 13 atoms at and around the reacting bonds, with all the others held. Each is for r²SCAN+rVV10's own states, and needn't suit a method whose value is between others. None is given for a value whose free molecule isn't wholly among those atoms.", "warnings": "The optimiser's points go through the program's interface for dynamics, which can warn of a trajectory's energy whenever the search jumps to an unrelated structure. A real change of electronic state at a given structure shows against its single point, and is then listed as a doubt."}, "known_errors": ["This sort of step hasn't been checked against measurements. Where 17 of our saddles' energies from the gas were set against experiments, mostly for small molecules on silicon and metals, r²SCAN+rVV10 was off by 0.38 eV on average (70% of their mean size), and too low in 16. On the same structures the error was 0.30 eV (55%) in rev-vdW-DF2, 0.28 eV (51%) in RPBE.", "In 97 random steps of this kind, searched with one potential, a second search with twice the tries found a path more than 0.1 eV lower, or one with no barrier, in 16, where barriers averaged 0.9 eV. Three slower ones hadn't ended, and neither search can find a mechanism that wasn't among its routes.", "On our structures, mostly of non-metals, VASP's single points repeated 133 of r²SCAN+rVV10's barriers to 0.008 eV on average (1% of their mean size), and 159 reaction energies to 0.012 eV (1%). A finer k-mesh moved such values by under 0.01 eV on average (under 1%), and by 0.17 eV at most.", "Energies are electronic ones, extrapolated to no smearing, with no zero-point, thermal or entropy terms and no spin–orbit coupling. They hold for this slab and coverage, and the slab's size wasn't varied for this case."], "doubts": ["Some of these results are doubtful; see the notes after them."], "reacting_bonds": {"site_and_mechanism": "across the silyl group's Si–O bond", "bonds_to_form": ["Sn125–O98", "Si112–N127"], "bonds_to_break": ["Si112–O98"], "bonds_free_to_break_or_stay": ["Sn125–N127"]}, "outcome": "One saddle was found on the path.", "values": [{"quantity": "barrier", "definition": "The energy of the saddle less that of the adsorbed complex. The path itself starts 0.30 eV above the latter, and no barrier between those two was calculated.", "eV": {"r²SCAN+rVV10": 2.23, "HSE06-D3(BJ)": 2.51, "rev-vdW-DF2": 2.27, "RPBE": 3.31, "ωB97M-V": 2.2}, "agreement": "The slab's 4 methods with dispersion span 0.31 eV, or 14% of r²SCAN+rVV10's value.", "zero_point_term_to_add_eV": {"r²SCAN+rVV10": -0.04}}, {"quantity": "saddle's energy from the gas", "definition": "The energy of the saddle less that of the reactants apart. It's negative where the saddle lies below the gas's level.", "eV": {"r²SCAN+rVV10": 0.91, "HSE06-D3(BJ)": 1.16, "rev-vdW-DF2": 1.03, "RPBE": 3.46, "ωB97M-V": 0.95}, "agreement": "The slab's 4 methods with dispersion agree on the sign, and span 0.25 eV, or 27% of r²SCAN+rVV10's value. RPBE, without dispersion, has the same sign as r²SCAN+rVV10."}, {"quantity": "reverse barrier", "definition": "The energy of the saddle less that of the path's end.", "eV": {"r²SCAN+rVV10": 1.18, "HSE06-D3(BJ)": 1.19, "rev-vdW-DF2": 1.06, "RPBE": 1.16, "ωB97M-V": 1.12}, "agreement": "The slab's 4 methods with dispersion span 0.13 eV, or 11% of r²SCAN+rVV10's value.", "zero_point_term_to_add_eV": {"r²SCAN+rVV10": -0.03}}, {"quantity": "largest rise", "definition": "Each method's own largest rise from one state to a later one, between the reactants and the products, among the states that it calculated. In r²SCAN+rVV10 it's from the adsorbed complex to the saddle.", "eV": {"r²SCAN+rVV10": 2.23, "HSE06-D3(BJ)": 2.51, "rev-vdW-DF2": 2.27, "RPBE": 3.46, "ωB97M-V": 2.2}, "agreement": "The slab's 4 methods with dispersion span 0.31 eV, or 14% of r²SCAN+rVV10's value.", "zero_point_term_to_add_eV": {"r²SCAN+rVV10": -0.04}}, {"quantity": "adsorption energy", "definition": "The energy of the adsorbed complex less that of the reactants apart. It's negative where the gas binds, before it reacts. Only places near the reacting sites were searched.", "eV": {"r²SCAN+rVV10": -1.32, "HSE06-D3(BJ)": -1.35, "rev-vdW-DF2": -1.24, "RPBE": 0.15, "ωB97M-V": -1.26}, "agreement": "The slab's 4 methods with dispersion agree on the sign, and span 0.11 eV, or 8% of r²SCAN+rVV10's value. RPBE, without dispersion, has the opposite sign to r²SCAN+rVV10."}, {"quantity": "reaction energy", "definition": "The energy of the products apart less that of the reactants apart. It's negative where the step releases energy. The surface after was relaxed from this path's end, and may not be in its lowest form.", "eV": {"r²SCAN+rVV10": -0.41, "HSE06-D3(BJ)": -0.37, "rev-vdW-DF2": -0.35, "RPBE": 0.16, "ωB97M-V": -0.31}, "agreement": "The slab's 4 methods with dispersion agree on the sign, and span 0.10 eV, or 24% of r²SCAN+rVV10's value. RPBE, without dispersion, has the opposite sign to r²SCAN+rVV10."}, {"quantity": "reaction energy to the lowest product found", "definition": "The same equation's energy, to the lowest product of a separate search over sites and conformers, which a learned potential proposed and DFT relaxed. No path to that product was calculated. This case's series take this value. Its route or site, before it relaxed: across the silyl group's Si–O bond. In it O98 is bonded to Si74 and Sn125; Sn125 is bonded to O98, N154, N136 and N145.", "eV": {"r²SCAN+rVV10": -0.49, "HSE06-D3(BJ)": -0.45, "rev-vdW-DF2": -0.44, "RPBE": 0.09, "ωB97M-V": -0.4}, "agreement": "The slab's 4 methods with dispersion agree on the sign, and span 0.09 eV, or 18% of r²SCAN+rVV10's value. RPBE, without dispersion, has the opposite sign to r²SCAN+rVV10."}, {"quantity": "reaction energy before anything leaves", "definition": "The energy of the path's end less that of the reactants apart.", "eV": {"r²SCAN+rVV10": -0.27, "HSE06-D3(BJ)": -0.03, "rev-vdW-DF2": -0.03, "RPBE": 2.3, "ωB97M-V": -0.17}, "agreement": "The slab's 4 methods with dispersion agree on the sign, and span 0.24 eV, or 89% of r²SCAN+rVV10's value. RPBE, without dispersion, has the opposite sign to r²SCAN+rVV10."}, {"quantity": "desorption energy of what leaves", "definition": "The energy of the products apart less that of the path's end. It includes the surface's relaxation afterwards, and no barrier to it was searched for.", "eV": {"r²SCAN+rVV10": -0.14, "HSE06-D3(BJ)": -0.34, "rev-vdW-DF2": -0.32, "RPBE": -2.14, "ωB97M-V": -0.14}, "agreement": "The slab's 4 methods with dispersion agree on the sign, and span 0.20 eV, or 143% of r²SCAN+rVV10's value. RPBE, without dispersion, has the same sign as r²SCAN+rVV10."}], "notes": ["No rate is given, since the barrier or the vibrations that were calculated don't support one."], "states": {"about": "All of these are r²SCAN+rVV10's, unless a key names another method. An atom's number is its place in the cell, and a bonded neighbour is any atom within about 1.3 times the sum of the covalent radii, which at a saddle can be a mere contact. Energies count from the surface before the step, with any arriving gas far away. An imaginary wavenumber is from DFT's curvature along a direction that the optimiser's model gave, so its size is a lower limit. A slab's gap and edges are those of the whole thin slab at its k-points, surface states and underside included, so they aren't the material's own. Where a molecule has no bound empty level, its LUMO is a state of its box. The dipole is the whole cell's, and is positive where its positive end is on top.", "in_order": [{"state": "the surface before the step", "is": "a minimum", "lengths_Å": {"Si112–O98": 1.67}, "bonded_neighbours_Å": {"O98": "Si74 1.60, Si112 1.67", "Si112": "O98 1.67, C121 1.86, C117 1.86, C113 1.86"}, "bader_charges_e": {"O98": -1.69, "Si112": 3.05}, "gap_eV": {"r²SCAN+rVV10": 5.97, "HSE06-D3(BJ)": 6.82}, "band_edges_from_the_vacuum_eV": {"r²SCAN+rVV10": {"highest_filled": -7.32, "lowest_empty": -1.35}, "HSE06-D3(BJ)": {"highest_filled": -7.99, "lowest_empty": -1.17}}, "dipole_e_Å": 0.13}, {"state": "the arriving gas", "is": "a molecule of SnC₈H₂₄N₄", "lengths_Å": {"Sn125–N127": 2.03}, "bonded_neighbours_Å": {"Sn125": "N127 2.03, N145 2.03, N154 2.03, N136 2.03", "N127": "C126 1.45, C128 1.45, Sn125 2.03"}, "bader_charges_e": {"Sn125": 2.14, "N127": -1.23}, "homo_lumo_gap_eV": {"r²SCAN+rVV10": 3.89, "HSE06-D3(BJ)": 4.82}}, {"state": "the adsorbed complex", "is": "a minimum off the path, the lowest that was found with the gas whole, which may lie at another site", "energy_eV": -1.32, "lengths_Å": {"Sn125–N127": 2.08, "N136–H102": 1.66, "N127–H103": 1.67}, "bonded_neighbours_Å": {"H102": "O99 1.02", "H103": "O100 1.01", "Sn125": "N145 2.01, N154 2.03, N127 2.08, N136 2.09", "N127": "C128 1.47, C126 1.47, Sn125 2.08", "N136": "C135 1.47, C137 1.47, Sn125 2.09"}, "bader_charges_e": {"H102": 0.62, "H103": 0.62, "Sn125": 2.12, "N127": -1.2, "N136": -1.19, "sum over the atoms from the gas": 0.16}, "gap_eV": {"r²SCAN+rVV10": 3.54, "HSE06-D3(BJ)": 4.65}, "dipole_e_Å": 0.75}, {"state": "the path's start", "is": "a minimum", "energy_eV": -1.01, "lengths_Å": {"Sn125–O98": 6.35, "Si112–N127": 5.99, "Si112–O98": 1.67, "Sn125–N127": 2.01}}, {"state": "the saddle", "is": "a saddle", "energy_eV": 0.91, "lengths_Å": {"Sn125–O98": 2.97, "Si112–N127": 1.92, "Si112–O98": 2.27, "Sn125–N127": 2.19}, "angles_deg": {"Si112–O98–Sn125": 76, "N127–Sn125–O98": 58, "O98–Si112–N127": 76, "Sn125–N127–Si112": 105}, "imaginary_wavenumber_per_cm": 86, "bonded_neighbours_Å": {"O98": "Si74 1.59, Si112 2.27", "Si112": "C121 1.86, C117 1.88, C113 1.92, N127 1.92, O98 2.27", "Sn125": "N136 2.04, N154 2.07, N145 2.09, N127 2.19", "N127": "C126 1.49, C128 1.50, Si112 1.92, Sn125 2.19"}, "bader_charges_e": {"O98": -1.59, "Si112": 2.96, "Sn125": 2.13, "N127": -1.37}, "gap_eV": {"r²SCAN+rVV10": 2.67, "HSE06-D3(BJ)": 3.72}, "dipole_e_Å": 1.21}, {"state": "the path's end", "is": "a minimum", "energy_eV": -0.27, "lengths_Å": {"Sn125–O98": 2.0, "Si112–N127": 1.84, "Si112–O98": 4.11, "Sn125–N127": 2.46}, "bonded_neighbours_Å": {"O98": "Si74 1.61, Sn125 2.00", "Si112": "N127 1.84, C117 1.86, C113 1.87, C121 1.87", "Sn125": "O98 2.00, N154 2.08, N136 2.09, N145 2.16, N127 2.46", "N127": "C126 1.48, C128 1.48, Si112 1.84, Sn125 2.46"}, "bader_charges_e": {"O98": -1.53, "Si112": 2.97, "Sn125": 2.28, "N127": -1.43}, "gap_eV": {"r²SCAN+rVV10": 3.15, "HSE06-D3(BJ)": 4.19}, "dipole_e_Å": 1.03}, {"state": "the surface after the step", "is": "a minimum", "lengths_Å": {"Sn125–O98": 1.95}, "bonded_neighbours_Å": {"O98": "Si74 1.60, Sn125 1.95", "Sn125": "O98 1.95, N136 2.01, N154 2.05, N145 2.06"}, "bader_charges_e": {"O98": -1.53, "Sn125": 2.22}, "gap_eV": {"r²SCAN+rVV10": 3.5, "HSE06-D3(BJ)": 4.58}, "band_edges_from_the_vacuum_eV": {"r²SCAN+rVV10": {"highest_filled": -5.16, "lowest_empty": -1.66}, "HSE06-D3(BJ)": {"highest_filled": -5.84, "lowest_empty": -1.25}}, "dipole_e_Å": 0.89}, {"state": "the leaving gas", "is": "a molecule of SiC₅H₁₅N", "lengths_Å": {"Si112–N127": 1.73}, "bonded_neighbours_Å": {"Si112": "N127 1.73, C117 1.87, C113 1.87, C121 1.88", "N127": "C128 1.45, C126 1.45, Si112 1.73"}, "bader_charges_e": {"Si112": 3.02, "N127": -1.51}, "homo_lumo_gap_eV": {"r²SCAN+rVV10": 4.76, "HSE06-D3(BJ)": 5.12}}]}, "structures": {"about": "Positions in Å of the reacting groups and the atoms that hold them, with the vacuum along +z. The slab is periodic in its plane, so two bonded atoms may be printed a cell apart. The minima and saddles are r²SCAN+rVV10's.", "the path's start": "Si74 1.17 10.56 12.38; O98 1.18 11.21 13.86; Si112 0.77 10.65 15.38; C113 2.35 10.16 16.23; H114 2.16 9.81 17.25; H115 2.81 9.33 15.68; H116 3.07 10.97 16.29; C117 -0.12 12.05 16.23; H118 -0.45 11.74 17.22; H119 -1.01 12.33 15.66; H120 0.49 12.95 16.36; C121 -0.36 9.18 15.24; H122 -0.60 8.81 16.23; H123 0.12 8.37 14.69; H124 -1.30 9.42 14.74; Sn125 6.13 12.05 17.76; C126 6.78 9.48 19.24; N127 6.06 10.08 18.14; C128 5.79 9.16 17.05; H129 7.76 9.08 18.95; H130 6.20 8.65 19.66; H131 6.93 10.21 20.04; H132 5.28 9.67 16.24; H133 5.14 8.35 17.39; H134 6.71 8.71 16.65; C135 6.75 14.28 19.66; N136 7.10 12.92 19.32; C137 8.52 12.66 19.48; H138 7.33 15.04 19.11; H139 6.93 14.46 20.73; H140 5.69 14.47 19.47; H141 8.81 12.77 20.53; H142 8.76 11.64 19.18; H143 9.15 13.34 18.89; C144 3.36 12.63 18.72; N145 4.25 12.75 17.59; C146 3.83 13.74 16.63; H147 2.35 12.35 18.37; H148 3.69 11.84 19.40; H149 3.26 13.56 19.30; H150 2.82 13.51 16.27; H151 4.48 13.74 15.75; H152 3.80 14.76 17.04; C153 7.40 13.85 15.81; N154 6.97 12.45 15.89; C155 8.10 11.57 15.53; H156 6.56 14.52 16.02; H157 7.77 14.07 14.81; H158 8.21 14.08 16.52; H159 7.80 10.52 15.59; H160 8.98 11.73 16.17; H161 8.40 11.78 14.50", "the saddle": "Si74 1.19 10.62 12.65; O98 1.24 11.00 14.20; Si112 -0.05 10.22 15.89; C113 -0.98 9.79 17.51; H114 -2.04 9.94 17.25; H115 -0.90 8.76 17.86; H116 -0.78 10.45 18.36; C117 -0.61 12.01 15.77; H118 -1.26 12.30 16.60; H119 -1.18 12.09 14.84; H120 0.19 12.74 15.65; C121 -0.71 8.82 14.88; H122 -1.80 8.90 14.89; H123 -0.48 7.88 15.40; H124 -0.40 8.73 13.85; Sn125 2.70 11.81 16.66; C126 1.83 9.19 17.78; N127 1.74 9.85 16.45; C128 2.46 8.95 15.48; H129 2.88 9.08 18.07; H130 1.38 8.19 17.71; H131 1.30 9.76 18.54; H132 2.91 9.53 14.68; H133 1.76 8.25 15.04; H134 3.22 8.39 16.02; C135 1.01 12.51 19.19; N136 2.29 12.12 18.64; C137 3.15 11.54 19.65; H138 1.12 13.37 19.87; H139 0.55 11.70 19.77; H140 0.31 12.79 18.41; H141 2.67 10.70 20.18; H142 4.08 11.17 19.22; H143 3.42 12.29 20.41; C144 1.89 14.66 16.87; N145 2.51 13.74 15.90; C146 3.76 14.35 15.42; H147 1.85 15.65 16.41; H148 0.87 14.36 17.09; H149 2.45 14.73 17.81; H150 3.52 15.14 14.70; H151 4.39 13.62 14.91; H152 4.34 14.80 16.23; C153 5.51 12.48 17.38; N154 4.74 11.48 16.63; C155 5.37 10.17 16.75; H156 4.91 13.36 17.61; H157 6.38 12.79 16.80; H158 5.86 12.07 18.34; H159 4.91 9.44 16.09; H160 5.36 9.78 17.78; H161 6.42 10.25 16.44", "the path's end": "Si74 1.18 10.67 12.65; O98 1.31 11.25 14.15; Si112 -1.27 9.42 16.78; C113 -1.68 9.61 18.59; H114 -2.77 9.59 18.67; H115 -1.31 8.76 19.18; H116 -1.33 10.53 19.04; C117 -2.06 10.72 15.71; H118 -2.51 11.51 16.30; H119 -2.84 10.25 15.13; H120 -1.36 11.18 15.00; C121 -1.92 7.73 16.32; H122 -2.97 7.69 16.62; H123 -1.40 6.92 16.83; H124 -1.90 7.54 15.25; Sn125 1.57 11.58 16.11; C126 1.19 8.75 17.64; N127 0.54 9.37 16.47; C128 0.78 8.50 15.29; H129 2.24 8.55 17.44; H130 0.71 7.79 17.88; H131 1.10 9.39 18.51; H132 0.13 8.80 14.47; H133 0.57 7.45 15.53; H134 1.81 8.57 14.95; C135 -0.84 12.97 17.59; N136 0.25 12.01 17.67; C137 0.88 12.04 18.98; H138 -0.62 13.90 18.13; H139 -1.75 12.55 18.05; H140 -1.08 13.23 16.56; H141 0.16 11.75 19.76; H142 1.72 11.35 19.04; H143 1.25 13.04 19.26; C144 1.96 14.58 17.02; N145 2.14 13.65 15.90; C146 3.44 13.94 15.30; H147 1.95 15.60 16.63; H148 1.02 14.41 17.53; H149 2.77 14.51 17.75; H150 3.49 15.00 15.01; H151 3.55 13.36 14.39; H152 4.28 13.74 15.97; C153 4.15 11.68 17.62; N154 3.53 11.00 16.49; C155 4.11 9.68 16.35; H156 3.69 12.65 17.80; H157 5.22 11.85 17.42; H158 4.08 11.10 18.55; H159 3.64 9.11 15.55; H160 4.07 9.09 17.27; H161 5.18 9.78 16.09"}, "notes_on_the_results": {"doubts": ["The products apart lie below the path's end, so the surface or the molecule has rearranged, and the desorption energy is no plain binding energy.", "Another proposed path, which might be lower, came to nothing in DFT. The path has a hump, at which no saddle was found."]}, "run_times": ["search for the lowest product with the learned potential PET-MAD and D3(BJ), 2 runs (134 to 161 atoms): 604 to 806 s each on 16 vCPUs (AMD EPYC, Intel Xeon).", "first guesses at the step's saddles with the learned potential PET-MAD and D3(BJ), 2 runs (134 to 161 atoms): 273 to 1,744 s each on 16 vCPUs (AMD EPYC, Intel Xeon).", "relaxations with a learned potential, and not DFT, 3 runs (124 to 161 atoms): 26 to 75 s each on one shared H100.", "checks of the proposed structures with the learned potential PET-MAD and D3(BJ), 3 runs (134 to 161 atoms): 56 to 609 s each on 8 vCPUs (AMD EPYC, Intel Xeon).", "r²SCAN+rVV10 relaxation in our DFT code, with the learned potential PET-MAD choosing the steps, 15 runs (112 to 161 atoms): 32 to 317 s each on 16 vCPUs (AMD EPYC, AMD EPYC 9755, Intel Xeon, Intel Xeon 6975P-C, Intel Xeon Platinum 8488C).", "r²SCAN+rVV10 single point in our DFT code, with a search for lower electronic states, 18 runs (112 to 161 atoms): 43 to 197 s each on 16 vCPUs (AMD EPYC, AMD EPYC 9755, Intel Xeon, Intel Xeon Platinum 8488C).", "r²SCAN+rVV10 relaxation of a molecule in our DFT code, with the learned potential PET-MAD choosing the steps, 2 runs (22 atoms): 37 to 81 s each on 8 vCPUs (AMD EPYC, Intel Xeon).", "r²SCAN+rVV10 single point of a molecule in our DFT code, with a search for lower electronic states, 2 runs (22 atoms): 52 to 56 s each on 8 vCPUs (AMD EPYC, Intel Xeon).", "search for the step's paths with the learned potential PET-MAD and D3(BJ) (161 atoms): 9,603 s on 16 vCPUs (Intel Xeon).", "searches for saddles and their ends with a learned potential, and not DFT, 3 runs (161 atoms): 54 to 666 s each on one shared H100.", "turning groups about their bonds, with no energies: 3 s on 4 vCPUs (Intel Xeon).", "r²SCAN+rVV10 relaxation of a molecule in our DFT code, with the learned potential PET-MAD choosing the steps (37 atoms): 37 s on 16 vCPUs (AMD EPYC).", "r²SCAN+rVV10 single point of a molecule in our DFT code, with a search for lower electronic states (37 atoms): 30 s on 16 vCPUs (AMD EPYC).", "r²SCAN+rVV10 search for saddles and their ends in our DFT code, with the learned potential PET-MAD choosing the steps (161 atoms): 3,737 s on 16 vCPUs (AMD EPYC).", "rev-vdW-DF2 single point in our DFT code, with a search for lower electronic states, 2 runs (124 to 139 atoms): 71 to 73 s each on 16 vCPUs (AMD EPYC, Intel Xeon).", "RPBE single point in our DFT code, with a search for lower electronic states, 2 runs (124 to 139 atoms): 34 to 65 s each on 16 vCPUs (AMD EPYC, AMD EPYC 9755).", "HSE06-D3(BJ) single point in our DFT code, with a search for lower electronic states (139 atoms): 524 s on 16 vCPUs (Intel Xeon).", "ωB97M-V single point in our DFT code, with a search for lower electronic states (139 atoms): 1,702 s on 16 vCPUs (Intel Xeon).", "rev-vdW-DF2 single point of a molecule in our DFT code, with a search for lower electronic states (37 atoms): 29 s on 16 vCPUs (AMD EPYC).", "RPBE single point of a molecule in our DFT code, with a search for lower electronic states (37 atoms): 18 s on 16 vCPUs (AMD EPYC).", "HSE06-D3(BJ) single point of a molecule in our DFT code, with a search for lower electronic states (37 atoms): 10 s on one H200.", "ωB97M-V single point of a molecule in our DFT code, with a search for lower electronic states (37 atoms): 23 s on one H200.", "rev-vdW-DF2 single point of a molecule in our DFT code, with a search for lower electronic states (22 atoms): 53 s on 8 vCPUs (Intel Xeon).", "RPBE single point of a molecule in our DFT code, with a search for lower electronic states (22 atoms): 48 s on 8 vCPUs (Intel Xeon).", "HSE06-D3(BJ) single point of a molecule in our DFT code, with a search for lower electronic states (22 atoms): 46 s on 16 vCPUs (Intel Xeon).", "ωB97M-V single point of a molecule in our DFT code, with a search for lower electronic states (22 atoms): 119 s on 16 vCPUs (AMD EPYC).", "HSE06-D3(BJ) single point in our DFT code, with a search for lower electronic states (124 atoms): 19 s on one H200.", "ωB97M-V single point in our DFT code, with a search for lower electronic states (124 atoms): 26 s on one H200.", "rev-vdW-DF2 single points on 4 structures in our DFT code, with a search for lower electronic states (161 atoms): 360 s on 16 vCPUs (Intel Xeon 6975P-C).", "RPBE single points on 4 structures in our DFT code, with a search for lower electronic states (161 atoms): 259 s on 16 vCPUs (Intel Xeon).", "HSE06-D3(BJ) single points on 4 structures in our DFT code, with a search for lower electronic states (161 atoms): 2,041 s on 16 vCPUs (Intel Xeon).", "ωB97M-V single points on 4 structures in our DFT code, with a search for lower electronic states (161 atoms): 5,122 s on 16 vCPUs (Intel Xeon 6975P-C).", "r²SCAN+rVV10 force constants by finite differences in our DFT code, 6 runs (37 to 161 atoms): 362 to 1,940 s each on 16 vCPUs (AMD EPYC, Intel Xeon).", "r²SCAN+rVV10 force constants by finite differences in our DFT code (22 atoms): 602 s on 8 vCPUs (Intel Xeon)."]}